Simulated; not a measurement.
{"formula": "Li2Ti6O13", "space_group": "C2/m", "property": "point defect", "of": {"defect": "Li vacancy"}, "method": {"name": "r²SCAN supercell at one k-point, searched from several starting structures in PBEsol, corrected for its size, and set against HSE06's band edges", "program": "VASP 6.6.1, with our DFT code for the band edges and the permittivity, and pydefect 0.10.1 for the correction"}, "notes": ["Charges from +3 to −1 were calculated, in a supercell of 63 atoms whose images lie 9.5 Å apart. There, at one mean-value k-point, away from Γ, VASP relaxed 13 defect structures with PBEsol, and then, with r²SCAN, the best at each charge that the defect held. A relaxation stops, often at its first step in the second functional, once it is predicted to gain under 4 meV more in the first or 8 meV in the second, and that gain is counted. One that runs out of steps may have up to 50 meV left. The size correction (after Kumagai and Oba) uses a static permittivity of 15 to 43 by axis.", "Its structure at a charge of +1 isn't described here, and may differ by bonds that are broken or made. Only the nearest neighbours are listed, so longer bonds may be left out. In such a compound of Ti, HSE06's gap may be too wide as well as too narrow, and the levels' depths err with it. The edges' error also passes into the formation energies of charged states, and of those with a shallow or localised carrier.", "The remaining notes are on the crystal's structure and ground state.", "In a wide-gap oxide of Ti, V, Nb, Ta, Mo or W, the gap in r²SCAN is typically 0 to 15% below the measured edge of absorption, by our tests."], "caution": "Some of these results are doubtful; see the notes after them.", "structure": {"cell": {"a": 15.377, "b": 3.743, "c": 9.163, "beta": 99.5}, "sites": [["Li", "4i", 0.049, 0, 0.7527], ["Ti", "4i", 0.115, 0, 0.0939], ["Ti", "4i", 0.167, 0, 0.4354], ["Ti", "4i", 0.2295, 0, 0.7711], ["O", "2a", 0, 0, 0], ["O", "4i", 0.0736, 0, 0.2879], ["O", "4i", 0.1292, 0, 0.6129], ["O", "4i", 0.1584, 0, 0.9049], ["O", "4i", 0.2389, 0, 0.2432], ["O", "4i", 0.2958, 0, 0.5725], ["O", "4i", 0.3531, 0, 0.8878]], "relaxed_in": "r²SCAN", "starting_structure": "a measured one from the Crystallography Open Database"}, "values": {"host_band_gap_eV": 4.63, "stable_charges": null, "transition_levels": [{"charges": "+2/+1", "above_valence_band_eV": null, "below_conduction_band_eV": null}, {"charges": "+1/-1", "above_valence_band_eV": null, "below_conduction_band_eV": null}], "formation_energy_with_fermi_level_at_valence_band_top_eV": {"+2": -0.41, "+1": null, "-1": 3.08}, "formation_energy_with_fermi_level_in_mid_gap_eV": 0.77, "growth_for_these_energies": {"favours_the_defect": "most", "chemical_potentials_from_elements_at_0_K_eV": {"Li": -3.07}, "in_equilibrium_with": ["the phases into which the crystal would decompose, in its place", "O₂ gas at 1000 K and 1 bar", "solid TiO₂ from the Materials Project", "solid Li₂TiO₃ from the Materials Project"]}, "opposite_growth": {"chemical_potentials_from_elements_at_0_K_eV": {"Li": -1.78}, "in_equilibrium_with": ["the phases into which the crystal would decompose, in its place", "solid TiO₂ from the Materials Project", "solid Li₂TiO₃ from the Materials Project", "solid Li₅Ti₇O₁₆ (structure by analogy)"], "adds_to_formation_energy_eV": 1.29}, "unpaired_electrons": {"+2": 1, "+1": 0, "-1": 0}}, "ground_state": {"method": "r²SCAN", "program": "our DFT code", "energy_above_hull_meV_per_atom": 27, "magnetic_order": "none"}, "notes_on_the_results": {"notes": ["Aligned by the mean electrostatic potential, HSE06's valence-band top lies 0.66 eV below r²SCAN's, and its conduction-band bottom 0.57 eV above r²SCAN's, whose gap is 3.41 eV with the supercell's settings. Unless it is said below, a deep level stays put while those edges move, so its depth changes by that edge's shift.", "At a charge of −1, its 3 nearest O (at first 1.86 to 2.00 Å away) move about 0.1 Å outwards. At a charge of +2, with one unpaired electron and 91% of the atoms' spin on two O, one O atom nearby moves 1.3 Å towards the site, and then has 1 O at 1.31 Å.", "These energies put the crystal 27 meV per atom above its competing phases of other formulas, which is within the functional's error, so it is taken as level with them, which narrows the chemical potentials' range or fixes them.", "The following capture's numbers are only for information, and aren't settled, since one of its two states is never stable. At a charge of 0 the defect can capture an electron from the conduction-band bottom, which frees 3.82 eV. The atoms then move, by 1.6 amu^½ Å in mass-weighted distance, and give 1.04 eV to phonons, so the emission peaks at 2.78 eV. Of that relaxation, 0.34 eV is the correction for the cell's size, mostly for the ions' polarisation beyond it. The motion and its forces are only those within the cell. By the forces that set off that motion, the phonons' mean energy is 68 meV, and so the Huang–Rhys factor is 15. That makes the band 0.62 eV wide at half its height in the cold, and 0.67 eV at 300 K. The two states' parabolas cross 1.9 eV up, which is the classical barrier to capture without light. Any error in HSE06's gap passes into these energies. This capture is at the level (0/−1), 0.81 eV above the valence-band top and 3.82 eV below the conduction-band bottom. That isn't among the levels above, since the state at a charge of 0 misses being stable by 0.36 eV where it comes nearest. In that state the hole traps itself. 59% of its orbital is on one O, with 18% in all on two more O and 7% on one Ti nearby. The first O's 2 bonds to Ti, of 1.76 to 1.89 Å, lengthen by between 0.10 and 0.14 Å.", "The closed shell at a charge of +1 came out unstable beside a stable open one, from whose structure it wasn't started. So a lower form or spin of it may have been missed, and its energy and levels aren't settled. With the Fermi level at the valence-band top, Ti on Li's site and a distant vacancy of Ti together cost 3.6 eV less, so there this vacancy may turn into such a pair.", "These numbers aren't settled, and are only for information. The charges that came out stable are +2 and −1. With the Fermi level at the valence-band top, the formation energy came out at 1.10 eV at a charge of +1. Counted from the valence-band top, the runs put the level (+2/−1) at 1.16 eV.", "With the Fermi level at the valence-band top, the formation energy is 2.27 eV at a charge of 0. By these runs that charge is never stable.", "O₂ is taken as no richer than at 1000 K and 1 bar, and all else is at 0 K. With the Fermi level less than 0.20 eV above the valence-band top, or less than 1.55 eV below the conduction-band bottom, its energy is below zero, so it would form until it had pushed the Fermi level back."], "on_the_method": {"known_error": "This sort of defect wasn't checked systematically, but donors' levels deeper than 0.1 eV were 0.4 eV from measured ones on average, and anion vacancies' 0.6 eV; formation energies were 0.5 eV off for Schottky and Frenkel pairs, nearly all in halides, and a like calculation of neutral oxygen vacancies was 0.8 eV off."}}, "run_times": {"this_property": ["Our DFT code, r²SCAN single point (21 atoms, 36 k-points): 12 s on 4 vCPUs (Intel Xeon).", "Our DFT code, HSE06 single point with band energies (21 atoms, 25 k-points, bands at 5 k-points): 92 s on 16 vCPUs (Intel Xeon).", "Our DFT code, r²SCAN single point with band energies (21 atoms, 80 k-points, bands at 4 k-points): 22 s on 4 vCPUs (Intel Xeon).", "Our DFT code, r²SCAN DFPT Γ-point phonons, permittivity and Born charges with their ground state (21 atoms, 36 k-points, further k-points of its own for the field's response): 48 s on 16 vCPUs (AMD EPYC).", "pydefect, finite-size charge corrections, 22 runs: 2 to 4 s each on 4 vCPUs, summing to 63 s.", "Its runs, timed or not, include those on the perfect crystal, and any on an element, but not those behind its hull of competing phases."]}}